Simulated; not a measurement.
{"formula": "Co2B", "space_group": "I4/mcm", "property": "surface energy and work function", "of": {"face": "(2 1 1)", "termination": "B, with Co at 0.16 Å beneath it as cut"}, "method": {"name": "r²SCAN on a slab", "program": "dft", "known_error": "In our r²SCAN tests on four faces of Fe and Ni, work functions were 0.25 to 1.0 eV too low, and Fe's mean surface energy matched measurement; other magnets' are untested."}, "notes": ["The slab was started in the crystal's magnetic order, and no other was tried at the face.", "The surface stress is rough: in our test on one face of a metal, it went from 0.8 to 1.9 N/m with the mesh and the thickness.", "The moments are sizes, for each element's outermost atoms, however deep those lie. Each is within a sphere whose radius is about 0.4 of its atom's shortest bond, so a change in that bond at the face changes the value by that alone.", "The cut breaks 49.3 Co–Co (2.35 to 2.70 Å), 30.3 Co–B (2.12 Å) and 3.8 B–B (2.13 Å) bonds per nm², for the two new faces together.", "The slab is bare and stoichiometric. A learned potential (PET-OMat) chose its cut and starting positions, from which r²SCAN relaxed it. A reconstruction may have been missed, and no other thickness was tried.", "The remaining notes are on the crystal's structure and ground state.", "r²SCAN puts the magnetic metals Cr, Fe and Co too low in energy beside many of their compounds, so one that has been made can seem unstable, most of all where that element is among its competing phases.", "r²SCAN can give a metal moments that are too large, or that the real one lacks, and can choose the wrong order."], "structure": {"cell": {"a": 4.925, "c": 4.256}, "sites": [["Co", "8h", 0.1688, 0.6688, 0], ["B", "4a", 0, 0, 0.25]], "relaxed_in": "r²SCAN", "starting_structure": "a measured one from the Crystallography Open Database", "slab": {"atoms": 36, "thickness_A": 11.7, "surface_cell": {"a": 4.08, "b": 6.51, "gamma": 96.6}}}, "values": {"surface_energy_J_per_m2": 2.61, "work_function_eV": 4.95, "tensile_surface_stress_averaged_over_directions_N_per_m": 2.7, "outer_atoms_move_out_from_slab_middle_A": {"B": -0.16}, "moment_within_spheres_of_topmost_atoms_μB": {"Co": 1.87}, "their_moment_within_spheres_in_the_crystal_μB": {"Co": 1.43}}, "ground_state": {"method": "r²SCAN", "program": "dft", "energy_above_hull_meV_per_atom": 9, "magnetic_order": "ferromagnetic"}, "run_times": {"this_property": ["The learned potential PET-OMat, first guess at the structure, which DFT may not use (6 atoms): 9 s on 4 vCPUs (AMD EPYC).", "The learned potential PET-OMat, screening and relaxations of candidate slabs, 3 runs (at most 96 atoms): from 23 s (1 face) to 2.5 min (13 faces) on 16 vCPUs, summing to 3.4 min.", "r²SCAN relaxation in a fixed cell, 3 runs (spin-polarised, cell with vacuum): from 1.7 min (18 atoms, 81 k-points, 4 steps) to 7.3 min (36 atoms, 54 k-points, 7 steps) on 16 vCPUs (AMD EPYC), summing to 16 min.", "r²SCAN single point, 6 runs (spin-polarised): from 76 s (6 atoms, 4,116 k-points) to 9.4 min (36 atoms, 126 k-points, cell with vacuum) on 16 vCPUs, summing to 21 min.", "Together these used 11 vCPU-hours.", "These runs were for 3 cuts of its faces together."]}}